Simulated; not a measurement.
{"formula": "Ga4SnSe7", "space_group": "Pc", "property": "the band gap in LAK, TASK, mTASK or HLE17, semilocal stand-ins for a hybrid", "method": {"name": "a meta-GGA made for gaps, starting from the crystal as relaxed in r²SCAN+rVV10", "program": "VASP 6.6.1", "settings": {"functional": "TASK"}, "run_in": "TASK", "in_general": "Each meta-GGA is self-consistent on the ground state's structure and magnetic order, without spin–orbit coupling. Against measured gaps, our mean signed errors for s–p semiconductors and for insulators over 4.5 eV were: TASK +0.1 and −0.5 eV, mTASK +0.4 and +0.5, LAK −0.2 and −2.4, HLE17 −0.3 and −1.7, and r²SCAN −0.6 and −2.5. All were low for oxides with empty d shells, and TASK averaged −0.7 in oxides and fluorides. VASP gives the levels, and our own scripts find the band edges. Any check in GPAW calls Libxc through a wrapper of our own for LAK and HLE17, and makes some of its PAW files afresh."}, "structure": {"cell": {"a": 7.592, "b": 6.676, "c": 13.044, "beta": 106.78}, "sites": [["Ga", "2a", 0, 0.0614, 0], ["Ga", "2a", 0.2489, 0.4238, 0.5076], ["Ga", "2a", 0.3726, 0.2476, 0.2429], ["Ga", "2a", 0.5031, 0.073, 0.0028], ["Sn", "2a", 0.847, 0.3685, 0.1936], ["Se", "2a", 0.0909, 0.0583, 0.194], ["Se", "2a", 0.2115, 0.2444, 0.9232], ["Se", "2a", 0.3727, 0.413, 0.695], ["Se", "2a", 0.487, 0.2683, 0.4393], ["Se", "2a", 0.6096, 0.0537, 0.1965], ["Se", "2a", 0.7293, 0.2676, 0.9535], ["Se", "2a", 0.9539, 0.2745, 0.4344]], "relaxed_in": "r²SCAN+rVV10", "starting_structure": "a measured one from the Crystallography Open Database"}, "values": {"band_gap_in_TASK_in_eV": 2.85, "excess_of_the_least_direct_gap_over_the_band_gap_in_TASK_in_eV": 0.03}, "notes_on_the_results": {"notes": ["Band gap in TASK, by VASP, on the structure that r²SCAN+rVV10 gave: 2.85 eV, indirect, from a point near k = (0.38, 0, −0.13) to Γ. The least direct gap is 2.88 eV, at Γ. Here k is in the reciprocal axes of the conventional cell.", "Band gap in r²SCAN+rVV10 itself, by our DFT code in the ground state: 2.14 eV, indirect, from the zone-boundary point k = (0.5, 0, 0) to Γ."]}, "run_times": {"this_calculation": ["VASP, TASK ground state and band-edge search (24 atoms, 18 k-points): 25 min on 16 vCPUs (AMD EPYC)."]}}